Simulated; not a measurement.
{"formula": "LaIr4In6", "space_group": "I-42m", "property": "optical response and colour of a metal", "method": {"name": "r²SCAN", "program": "dft", "known_error": "In our tests on 21 metals, its reflectance near 633 nm missed the measured one by 4 percentage points in the median, but by 19 to 28 in copper, TiN and AuAl₂, and in an earlier test by 38 in VN."}, "notes": ["The spectrum is that of independent particles, without local fields or spin–orbit coupling. The free electrons' damping isn't calculated, but taken as 0.1 eV. The transitions between bands are smeared by 0.1 eV, and their lifetimes, which would smooth peaks and dips, are left out.", "A reflectance is a flat surface's at normal incidence, and the colour is that of its mirror reflection in daylight. They and ε are means over polarisations. The film is free-standing and has that mean ε, and the sunlight is AM1.5G. The sphere is far smaller than the wavelength, and a value for a range is a mean over photon energy. The dip is the lowest clear local minimum from 390 to 750 nm, and its place is only rough.", "r²SCAN misplaces the f levels of La, so the transitions from or to them are unreliable.", "The lowest plasmon is taken as the first energy at which ε₁ rises through zero with an ε₂ under 2, or under 5 if that zero is sharp. The strongest peak of energy loss can lie far higher. Over 8 eV ε₁ often grazes zero, so the plasmon can be many eV wide, and another zero could have counted. Its energy hasn't been tested against measurement."], "values": {"unscreened_plasma_energy_of_free_electrons_eV": 2.32, "least_unscreened_plasma_energy_over_polarisations_eV": 2.06, "polarisation_of_plasmon_and_onset": "across c", "lowest_plasmon_eV": 12.03, "interband_onset_eV": null, "reflectance_percent": {"450 nm": 40, "550 nm": 44, "633 nm": 47, "650 nm": 47}, "permittivity_at_633_nm": {"ε1": 2.7, "ε2": 15}, "dip_in_reflectance": {"wavelength_nm": 430, "reflectance_percent": 39}, "interband_ε2": {"0.5 eV": 91, "0.75 eV": 43, "1 eV": 25, "1.25 eV": 22, "1.5 eV": 20, "2 eV": 15, "3 eV": 11, "5 eV": 8.2}, "colour_CIELAB": {"L*": 73, "a*": -1, "b*": 5, "C*": 5}, "sunlight_absorbed_by_an_opaque_piece_percent": 48, "daylight_through_a_10_nm_film_percent": 31, "width_of_hyperbolic_range_eV": 0.0, "absorption_of_a_small_sphere_in_water_um2_per_um3": {"400 to 700 nm": 17, "700 to 1350 nm": 6.9}, "mean_interband_ε2_from_800_to_2500_nm": 36}, "structure": {"cell": {"a": 6.955, "c": 9.971}, "sites": [["La", "2a", 0, 0, 0], ["Ir", "8i", 0.1758, 0.1758, 0.4259], ["In", "4c", 0, 0.5, 0], ["In", "8i", 0.178, 0.178, 0.7057]], "relaxed_in": "r²SCAN", "starting_structure": "a calculated one from the Alexandria database"}, "ground_state": {"method": "r²SCAN", "program": "dft", "energy_above_hull_meV_per_atom": 34, "magnetic_order": "none"}, "notes_on_the_results": {"notes": ["The free electrons' plasma energy is 2.32 eV (2.4 across c and 2.1 along c). The plasmon is given for light polarised across c, where the crystal conducts best. That polarisation's ε₁ first rises through zero at 0.25 eV, but with an ε₂ of 119 that is too damped to count as a plasmon. The lowest zero that is sharp, or has little loss, is the plasmon at 12.03 eV.", "For light polarised across c, the ε₂ of the transitions between bands is already over 1 at 0.3 eV, the lowest energy that is looked at, so no onset is given. A clear window, in which it stays under 1 just above the plasmon, is looked for only where the plasmon lies under 5 eV.", "At 633 nm, depending on the polarisation, it reflects 48% across c and 46% along c, a contrast of 2 points.", "The absorption of a small sphere of it in water has no strong, clear peak between 0.5 and 5 eV, but rises to 57 μm² per μm³ by 5 eV. The sphere's plasmon needs ε₁ near −3.5 and a small ε₂.", "From 1.10 eV to 1.47 eV, ε₁ is negative for one polarisation and positive for another, and that is the widest of several such stretches. But to count as hyperbolic it has to be larger in size than ε₂ in both, and no such range is 0.05 eV wide. Within that stretch it comes nearest at 1.28 eV, where ε is 5.4 + 22i across c and −6.0 + 22i along c."]}, "run_times": {"this_property": ["r²SCAN single point with independent-particle optics (11 atoms, 245 k-points, 180 bands, k·p interpolation between the k-points): 2.5 min on 4 vCPUs (AMD EPYC)."]}}